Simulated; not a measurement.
{"formula": "Sc3RhIn2AlGe2", "space_group": "Amm2", "property": "optical response and colour of a metal", "method": {"name": "r²SCAN", "program": "dft", "known_error": "In our tests on 21 metals, its reflectance near 633 nm missed the measured one by 4 percentage points in the median, but by 19 to 28 in copper, TiN and AuAl₂, and in an earlier test by 38 in VN."}, "notes": ["The spectrum is that of independent particles, without local fields or spin–orbit coupling. The free electrons' damping isn't calculated, but taken as 0.1 eV. The transitions between bands are smeared by 0.1 eV, and their lifetimes, which would smooth peaks and dips, are left out.", "A reflectance is a flat surface's at normal incidence, and the colour is that of its mirror reflection in daylight. They and ε are means over polarisations. The film is free-standing and has that mean ε, and the sunlight is AM1.5G. The sphere is far smaller than the wavelength, and a value for a range is a mean over photon energy. The dip is the lowest clear local minimum from 390 to 750 nm, and its place is only rough.", "The lowest plasmon is taken as the first energy at which ε₁ rises through zero with an ε₂ under 2, or under 5 if that zero is sharp. The strongest peak of energy loss can lie far higher. Over 8 eV ε₁ often grazes zero, so the plasmon can be many eV wide, and another zero could have counted. Its energy hasn't been tested against measurement."], "structure": {"cell": {"a": 4.102, "b": 12.113, "c": 6.858}, "sites": [["Sc", "2a", 0, 0, 0], ["Sc", "4d", 0, 0.2027, 0.376], ["Rh", "2a", 0, 0, 0.5549], ["In", "4e", 0.5, 0.1244, 0.7015], ["Al", "2b", 0.5, 0, 0.3408], ["Ge", "4e", 0.5, 0.1602, 0.0893]], "relaxed_in": "r²SCAN", "starting_structure": "a calculated one from the Open Quantum Materials Database"}, "values": {"unscreened_plasma_energy_of_free_electrons_eV": 2.69, "polarisation_of_plasmon_and_onset": "none, as they are those of the mean ε", "lowest_plasmon_eV": 14.75, "interband_onset_eV": null, "reflectance_percent": {"450 nm": 51, "550 nm": 48, "633 nm": 48, "650 nm": 47}, "permittivity_at_633_nm": {"ε1": 11, "ε2": 19}, "dip_in_reflectance": {"wavelength_nm": 650, "reflectance_percent": 47}, "interband_ε2": {"0.5 eV": 16, "0.75 eV": 12, "1 eV": 18, "1.25 eV": 21, "1.5 eV": 21, "2 eV": 19, "3 eV": 19, "5 eV": 9.2}, "colour_CIELAB": {"L*": 75, "a*": 0, "b*": -3, "C*": 3}, "sunlight_absorbed_by_an_opaque_piece_percent": 50, "daylight_through_a_10_nm_film_percent": 21, "width_of_hyperbolic_range_eV": 0.0, "absorption_of_a_small_sphere_in_water_um2_per_um3": {"400 to 700 nm": 10, "700 to 1350 nm": 3.9}, "mean_interband_ε2_from_800_to_2500_nm": 17}, "ground_state": {"method": "r²SCAN", "program": "dft", "energy_above_hull_meV_per_atom": 45, "magnetic_order": "none"}, "notes_on_the_results": {"notes": ["The mean ε₁ first rises through zero at 0.61 eV, but with an ε₂ of 14 that is too damped to count as a plasmon. The lowest zero that is sharp, or has little loss, is the plasmon at 14.75 eV.", "Up to 8 eV, the mean ε₂ of the transitions between bands has a local peak of 23 at 2.6 eV. It is already over 1 at 0.3 eV, the lowest energy that is looked at, so no onset is given. A clear window, in which it stays under 1 just above the plasmon, is looked for only where the plasmon lies under 5 eV.", "At 633 nm, depending on the polarisation, it reflects 46% along a, 49% along b and 47% along c, a contrast of 3 points.", "The absorption of a small sphere of it in water has no strong, clear peak between 0.5 and 5 eV, but rises to 58 μm² per μm³ by 5 eV. The sphere's plasmon needs ε₁ near −3.5 and a small ε₂.", "From 3.45 eV to 3.74 eV, ε₁ is negative for one polarisation and positive for another, and that is the widest of several such stretches. But to count as hyperbolic it has to be larger in size than ε₂ in both, and no such range is 0.05 eV wide. Within that stretch it comes nearest at 3.52 eV, where ε is 0.68 + 17i along a, −2.0 + 21i along b and 1.9 + 23i along c."]}, "run_times": {"this_property": ["r²SCAN single point with independent-particle optics (9 atoms, 360 k-points, 180-point k-mesh for the optics, 126 bands, k·p interpolation between the k-points): 1.8 min on 4 vCPUs (AMD EPYC)."]}}